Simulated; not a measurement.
{"formula": "Sc3Zn3Ga2", "space_group": "Cmcm", "property": "relaxed structure and formation energy", "method": {"name": "r²SCAN", "program": "dft", "known_error": "On alloys and other crystals with few anions or none in our tests, it missed measured formation enthalpies by 0.05 eV per atom and volumes by 1.5% on average. Its competing phases and elements may have used any of our builds. Put on one zero, their energies agreed within 0.13 meV per atom in nine of ten, but about one magnetic run in fifty ended in another state."}, "notes": ["A learned potential took the relaxation's first steps, and DFT finished it. No distortion of lower symmetry was looked for, except any that an order of spins or orbitals brings, so the crystal may be unstable against one.", "The hull is built from a list of measured and predicted phases of these elements, in the same method. Most of those were relaxed by a learned potential and then loosely by DFT, which in a few left the potential's cell as it was.", "In our tests the cohesive energies of 22 transition metals missed by 0.4 eV per atom on average, and a compound carries its elements' errors in proportion.", "The states at the Fermi level are averaged over about 0.1 eV.", "A label such as Sc1 counts that element's sites, in the structure's order.", "The formation energy is relative to hcp Sc (ferromagnetic in r²SCAN, unlike the real metal; the moments lower that metal by about 40 meV per Sc atom), hcp Zn and α-Ga.", "Our list of phases has no other structure of this formula, so none was compared."], "values": {"formation_energy_eV_per_atom": -0.5, "energy_above_hull_meV_per_atom": 65, "cohesive_energy_eV_per_atom": 3.27, "band_gap_eV": 0.0, "states_at_fermi_level_per_eV_per_atom": 0.57, "unenhanced_sommerfeld_coefficient_mJ_per_K2_per_mol_of_atoms": 1.34, "density_g_per_cm3": 5.44, "volume_Å3_per_atom": 17.96, "magnetic_order": "none", "dimensions_of_bonding": 3, "is_polar": false, "nearest_neighbours_Å": {"Zn–Ga": 2.47, "Sc–Zn": 2.83}, "neighbours": {"Sc1": "5 Zn (1 at 2.83, 2 at 2.97 and 2 at 3.01 Å), 4 Ga at 2.94 Å and 6 Sc (2 at 3.33 and 4 at 3.63 Å)", "Sc2": "7 Zn at 2.88 to 3.18 Å, 4 Ga (1 at 2.92, 2 at 2.95 and 1 at 3.24 Å) and 4 Sc (1 at 3.33, 1 at 3.53 and 2 at 3.63 Å)", "Zn1": "2 Ga at 2.51 Å (104° apart) and 7 Sc (1 at 2.83, 4 at 2.88 and 2 at 3.01 Å)", "Zn2": "3 Ga (2 at 2.47 and 1 at 2.68 Å), 1 Zn at 2.50 Å and 6 Sc at 2.92 to 3.18 Å", "Ga": "4 Zn (2 at 2.47, 1 at 2.51 and 1 at 2.68 Å) and 6 Sc at 2.92 to 3.24 Å"}, "shortest_distances_of_other_pairs_Å": {"Ga–Ga": 3.72}, "lowest_mixture_of_other_formulas": [{"formula": "ScZnGa", "space_group": "P6_3mc", "share_of_atoms": 0.75, "formation_energy_eV_per_atom": -0.617, "structure_is_from": "our own calculations"}, {"formula": "ScZn", "space_group": "Pm-3m", "share_of_atoms": 0.25, "formation_energy_eV_per_atom": -0.407, "structure_is_from": "the Materials Project"}], "energy_above_that_mixture_meV_per_atom": 65}, "structure": {"cell": {"a": 4.158, "b": 10.018, "c": 13.801}, "sites": [["Sc", "4c", 0, 0.1412, 0.25], ["Sc", "8f", 0, 0.4139, 0.1114], ["Zn", "4c", 0, 0.8588, 0.25], ["Zn", "8f", 0, 0.1143, 0.036], ["Ga", "8f", 0, 0.2951, 0.6068]], "relaxed_in": "r²SCAN", "before_relaxation": {"source": "a calculated one from the Alexandria database", "space_group": "Cmcm", "cell": {"a": 4.193, "b": 10.106, "c": 13.865}, "sites": [["Sc", "4c", 0, 0.1436, 0.25], ["Sc", "8f", 0, 0.4158, 0.1116], ["Zn", "4c", 0, 0.8633, 0.25], ["Zn", "8f", 0, 0.1138, 0.0367], ["Ga", "8f", 0, 0.2939, 0.6073]]}}, "notes_on_the_results": {"notes": ["No lower state came from starting with parallel or opposed spins."]}, "run_times": {"relaxation_and_ground_state": ["The learned potential PET-MAD, first guess at the structure, which DFT may not use (16 atoms): 15 s on 4 vCPUs (AMD EPYC).", "r²SCAN single point, 2 runs (16 atoms): 17 s (120 k-points, light settings) and 42 s (40 k-points, spin-polarised) on 4 vCPUs (Intel Xeon).", "r²SCAN single point, 9 runs: from 9 s (16 atoms, 300 k-points) to 19 s (16 atoms, 120 k-points, spin-polarised, light settings) on 16 vCPUs, summing to 2.0 min.", "r²SCAN relaxation (16 atoms, 180 k-points, 6 steps): 28 s on 16 vCPUs (Intel Xeon).", "r²SCAN single point with band energies (16 atoms, 160 k-points, bands at 169 k-points): 22 s on 16 vCPUs (Intel Xeon).", "Together these used 50 vCPU-minutes."]}}